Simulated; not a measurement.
{"formula": "HfMnIr2", "space_group": "Pmmm", "property": "plasma frequency and Fermi velocity", "method": {"name": "r²SCAN", "program": "The DFT code and BoltzTraP2 26.3.1", "known_error": "In our tests on 28 metals, its plasma frequencies missed the measured ones by 13% in the median and were mostly too high, most of all in the magnets Fe and FeSn, at 1.7 and 2.6 times the measured."}, "notes": ["BoltzTraP2 interpolated the bands from 273 irreducible k-points. The sums over the Fermi surface are at 300 K, without spin–orbit coupling. The plasma frequency is Drude's, unscreened. All electrons are taken to have one mean free path λ, which isn't calculated. Correlations that make electrons heavier are left out.", "These are the figures of the magnetic order that is given, and can change much with that order.", "The remaining notes are on the crystal's structure and ground state.", "r²SCAN can give a metal moments that are too large, or that the real one lacks, and can choose the wrong order."], "caution": "The crystal's structure or ground state is in some doubt; see the notes after the results.", "values": {"plasma_frequency_eV": 3.91, "rms_fermi_velocity_1e5_m_per_s": 5.88, "resistivity_times_mean_free_path_1e-16_ohm_m2": 20.5, "lowest_plasma_frequency_eV": 3.34, "highest_plasma_frequency_eV": 4.43, "resistivity_times_mean_free_path_along_best_axis_1e-16_ohm_m2": 15.3, "resistivity_times_mean_free_path_along_worst_axis_1e-16_ohm_m2": 29.6}, "structure": {"cell": {"a": 3.067, "b": 3.457, "c": 5.938}, "sites": [["Hf", "1a", 0, 0, 0], ["Mn", "1c", 0, 0, 0.5], ["Ir", "2t", 0.5, 0.5, 0.2605]], "relaxed_in": "r²SCAN", "starting_structure": "a calculated one from the Alexandria database"}, "ground_state": {"method": "r²SCAN", "program": "dft", "energy_above_hull_meV_per_atom": 45, "magnetic_order": "antiferromagnetic"}, "notes_on_the_results": {"notes": ["The plasma frequency is 4.43 eV along b, 3.87 along a and 3.34 along c, with a root mean square of 3.91. On their own k-mesh, these sums have 0.27 states per eV and atom at the Fermi level.", "The resistivity times λ is 15.3 × 10⁻¹⁶ Ω m² along b, 21.0 along a and 29.6 along c, with a harmonic mean of 20.5.", "The remaining notes are on the crystal's structure and ground state.", "The crystal's relaxation began in space group P4/mmm with 4 atoms in the primitive cell, and didn't keep that symmetry.", "The crystal lies 45 meV per atom above another structure of this formula, one from OQMD in space group P4/mmm.", "Against the structure on which the magnetic orders were first compared, the lowest one's relaxation strains the crystal by up to 6.8%."]}, "run_times": {"this_property": ["r²SCAN single point with band energies, 3 runs (8 atoms, 720 k-points, spin-polarised): from 17 s (bands at 106 k-points) to 41 s (bands at 320 k-points) on 16 vCPUs (Intel Xeon), summing to 96 s.", "BoltzTraP2, band interpolation and Boltzmann transport, 2 runs (8 atoms, 14 bands): 23 s (106 irreducible k-points) and 23 s (273 irreducible k-points) on 4 vCPUs (Intel Xeon).", "Together these used 29 vCPU-minutes."]}}